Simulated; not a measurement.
{"formula": "Li4MnPdO6", "space_group": "C2", "property": "magnetic ordering temperature, exchange couplings and magnons", "method": {"name": "r²SCAN+U (U = 1.7 eV on Mn) fit to collinear orders' energies, with a classical Monte Carlo", "program": "The DFT code and UppASD 6.0.2", "known_error": "On oxides and fluorides with a U it was mostly too low, and came within a quarter of the measured ordering temperature for 7 of 9 in our first test but only 1 of 11 in a second, where it gave 0.1 to 2 times the measured one, and it was far too high for a ferromagnetic iodide."}, "notes": ["These values belong to the calculated collinear order, which may well not be the real one, and another order would have others.", "The couplings are from the energies of collinear orders, with the relaxed crystal held. 10 runs were made, in cells of up to 24 atoms. The k-meshes have 48 to 50 points.", "They are fitted to E = −Σ J e·e over pairs of unit vectors, so a positive J favours parallel spins. There are 5 couplings, out to 6.5 Å, which take in those of longer bonds. They have as many terms as there are energies, so nothing tests the fit.", "The model leaves out anisotropy, which can hold a collinear order against a small gain.", "The Curie–Weiss temperature is much rougher than an ordering temperature, and can have the wrong sign where couplings compete.", "A coupling's neighbours are the number of such pairs that an atom of its first site has, on average.", "With the same couplings, quantum spins S would have mean-field and Curie–Weiss temperatures (S + 1)/S times as large as these classical ones.", "With a U the couplings and magnons may still be too strong. Classical spins order too low, which can hide that in the temperature.", "The remaining notes are on the crystal's structure and ground state.", "In our tests on oxides, the gap in r²SCAN with a U missed measured ones by 0.5 eV on average, and was about as often too wide as too narrow.", "r²SCAN+U can choose the wrong magnetic order, or give one to a crystal that really has none."], "caution": "The crystal's structure or ground state is in some doubt; see the notes after the results.", "values": {"curie_temperature_K": null, "mean_field_temperature_K": 12, "curie_weiss_temperature_K": 12, "model_keeps_the_order": false, "magnon_bandwidth_meV": null, "mean_spins_with_what_they_induce_μB": {"Mn": 3.0}, "chief_couplings": [{"pair": "Mn–Mn", "distance_Å": 5.01, "neighbours": 2, "J_meV": 0.52}, {"pair": "Mn–Mn", "distance_Å": 5.01, "neighbours": 4, "J_meV": 0.48}, {"pair": "Mn–Mn", "distance_Å": 5.04, "neighbours": 2, "J_meV": 0.15}, {"pair": "Mn–Mn", "distance_Å": 5.8, "neighbours": 2, "J_meV": -0.17}, {"pair": "Mn–Mn", "distance_Å": 6.49, "neighbours": 4, "J_meV": 0.02}]}, "structure": {"cell": {"a": 5.013, "b": 8.674, "c": 5.043, "beta": 109.51}, "sites": [["Li", "2a", 0, 0, 0], ["Li", "2a", 0, 0.3245, 0], ["Li", "2a", 0, 0.6616, 0], ["Li", "2b", 0, 0.1622, 0.5], ["Mn", "2b", 0, 0.4953, 0.5], ["Pd", "2b", 0, 0.8289, 0.5], ["O", "4c", 0.2257, 0.6552, 0.7318], ["O", "4c", 0.2373, 0.4899, 0.2724], ["O", "4c", 0.2422, 0.3417, 0.7297]], "relaxed_in": "r²SCAN+U (U = 1.7 eV on Mn)", "starting_structure": "a calculated one from the Open Quantum Materials Database"}, "ground_state": {"method": "r²SCAN+U", "program": "dft", "energy_above_hull_meV_per_atom": 5, "magnetic_order": "ferromagnetic", "kind_of_order_is_decided_in_this_method": false}, "notes_on_the_results": {"notes": ["All of one atom's couplings add up to: Mn +2.99 meV.", "Cooling periodic samples in UppASD finds nothing that counts as another order, but minimising the model's energy in our own scripts finds a coplanar state, such as a spiral, under 0.01 meV per spin below this order. That gain is 0.3% of that state's energy. In that state the Mn–Mn pairs at 5.04 Å that are parallel in this order have a mean cosine of +0.58, and the Mn–Mn pairs at 5.80 Å that are parallel in this order have a mean cosine of +0.43.", "In a classical Monte Carlo (UppASD) a sample that wasn't shaped for the lower state orders at 7.1 K, against 12 K in mean field. Since that state isn't the collinear order that was calculated, only the mean-field figure, which is nearly the same for both, is given as a value. In one direction the order has next to no stiffness, so the Monte Carlo's figure depends much on the shape of the sample that was simulated, and isn't given as a value.", "The remaining notes are on the crystal's structure and ground state.", "The magnetic order is undecided, since the lowest states are too close to rank with confidence.", "The gap depends on the order: in r²SCAN+U and on the same k-points, another state, with opposed spins and no net moment, has a gap that is 0.11 eV wider."]}, "run_times": {"this_property": ["r²SCAN+U single point, 6 runs (24 atoms, spin-polarised): from 27 s (50 k-points) to 43 s (48 k-points) on 4 vCPUs (Intel Xeon), summing to 3.5 min.", "r²SCAN+U single point, 4 runs (24 atoms, 48 k-points, spin-polarised): 16 to 33 s each on 16 vCPUs (Intel Xeon), summing to 91 s.", "UppASD, classical Heisenberg Monte Carlo temperature scan with the model's ground state (1 spin and 7 couplings per cell, supercells of some thousands of spins): 50 s on 16 vCPUs (AMD EPYC).", "Together these used 51 vCPU-minutes."]}}